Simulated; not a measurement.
{"formula": "Mg2Ir3PtSn4", "space_group": "P-4m2", "property": "Mössbauer parameters", "of": {"nucleus": "119Sn"}, "method": {"name": "r²SCAN", "program": "dft", "known_error": "In our tests its isomer shifts missed 27 measured ones by 0.12 mm/s on average, and its splittings were typically a quarter off, and too large for tin(II)."}, "notes": ["The parameters are for atoms at rest. Velocities are for the γ ray of 23.87 keV. The splitting has the sign of eQVzz, for the excited level's tabulated quadrupole moment Q of −132 mb (Stone, IAEA, INDC(NDS)-0833, 2021). A site's number counts its element's sites in the structure's order.", "The isomer shift is against CaSnO₃ or SnO₂, from the density at the nucleus by a straight line that is fitted to the measured shifts of 27 sites. How well it ranks similar crystals hasn't been tested.", "Spin–orbit coupling is left out, which can move the gradients at and beside Pt, Ir and Sn. In our tests it moved some heavy elements' by next to nothing, and Bi's in Bi₂Se₃ by over half."], "structure": {"cell": {"a": 4.163, "c": 11.781}, "sites": [["Mg", "2g", 0, 0.5, 0.275], ["Pt", "1a", 0, 0, 0], ["Ir", "1b", 0.5, 0.5, 0], ["Ir", "2g", 0, 0.5, 0.6426], ["Sn", "1c", 0.5, 0.5, 0.5], ["Sn", "1d", 0, 0, 0.5], ["Sn", "2g", 0, 0.5, 0.8623]], "relaxed_in": "r²SCAN", "starting_structure": "a guess, made by putting other elements into a known structure and scaling its cell"}, "values": {"sites": {"Sn1": {"isomer_shift_mm_per_s": 1.42, "quadrupole_splitting_mm_per_s": 0.72, "Vzz_1e21_V_per_m2": -8.67, "asymmetry": 0, "Vzz_axis": "along c"}, "Sn2": {"isomer_shift_mm_per_s": 1.43, "quadrupole_splitting_mm_per_s": 0.72, "Vzz_1e21_V_per_m2": -8.71, "asymmetry": 0, "Vzz_axis": "along c"}, "Sn3": {"isomer_shift_mm_per_s": 1.58, "quadrupole_splitting_mm_per_s": 1.47, "Vzz_1e21_V_per_m2": -17.1, "asymmetry": 0.45, "Vzz_axis": "along c (towards a neighbouring Ir)"}}, "mean_isomer_shift_mm_per_s": 1.5}, "ground_state": {"method": "r²SCAN", "program": "dft", "energy_above_hull_meV_per_atom": 258, "magnetic_order": "none"}, "notes_on_the_results": {"notes": ["By Löwdin's projections, Sn1's valence shell holds 1.32 s and 2.86 p electrons, of which the p orbital along the axis of Vzz holds 1.13 electrons, and the two across it 0.87 each on average; Sn2's valence shell holds 1.33 s and 2.87 p electrons, of which the p orbital along the axis of Vzz holds 1.14 electrons, and the two across it 0.87 each on average; Sn3's valence shell holds 1.51 s and 3.00 p electrons, of which the p orbital along the axis of Vzz holds 1.08 electrons, and the two across it 0.96 each on average. These counts move charge from anions to cations, so they compare only between sites with like neighbours, and to about 0.03 electron. In our tests such counts followed large changes of a gradient, but not always those of about 10%. In a few test crystals an s electron was worth about +3.6 mm/s of shift, and a p electron −0.4."]}, "run_times": {"this_property": ["r²SCAN single point with electric field gradients, 2 runs (10 atoms): 14 s (968 k-points) and 24 s (1,960 k-points) on 16 vCPUs (AMD EPYC).", "r²SCAN single point (10 atoms, 432 k-points): 43 s on 4 vCPUs (AMD EPYC).", "Together these used 13 vCPU-minutes."]}}